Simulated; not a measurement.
{"material": "P-4m2 HgCdTe₂(100) [zincblende (110)] on Pnma GeSe(100)", "family": "junctions of semiconductors and insulators", "design": {"substrate": "GeSe", "film": "HgCdTe2", "fit": 1}, "method": "One abrupt interface between two stoichiometric slabs in vacuum, at 0 K, with the film strained to the substrate. Indices are on the axes of each space group's standard setting. Each crystal was relaxed beforehand in r²SCAN+rVV10 in VASP. The learned potential PET-MAD ranked its faces and endings, and with D3 chose the arrangement, and but for magnetic metals and some other magnets set the film's thinning and inner displacements and each slab's far face, which DFT holds as they are. r²SCAN+rVV10 in our DFT code (PAW, 480 eV, dipole correction) relaxed up to 6 Å on each side of the interface, and the same atoms of each slab alone, for up to three pairs of endings. The values are those of the pair with the highest work of separation less the cost of its two cuts, which is the potential's less what the bare slabs gain in DFT. Band edges are those of the unstrained bulk crystals in HSE06, plus any spin–orbit shift from r²SCAN in VASP, lined up by the atoms' potentials in each slab's middle, and followed to the interface along any field there.", "check_against_measurements": {"summary": "The valence offsets were compared with published measurements on 103 pairs, whatever face was measured, and the conduction offsets on 40, many of them derived from measured gaps. They were 0.91 and 0.93 eV off (root mean square). Half of the valence offsets were within 0.38 eV, but 19 missed by over 1 eV, and the worst by 3.9 eV. Sorted afterwards, those with a face that is said to be made neutral by a partly filled plane, or with a warning of a field, did no better than predicting no change, and those with a gap of over 6 eV were about 1.2 eV off. The work and the dipole are unchecked. About a fifth of the library was added after this comparison: most of its magnets, ordered alloys and semimetals, every crystal of over 24 atoms, and those with Pr, Nd or a noble gas.", "properties": {"valence offset": {"bar": "missed, with a mean error in a change of 0.92 eV, against a bar of 0.35 and 1.76 for predicting no change", "least_change_taken_as_resolved": "0.95 eV"}, "conduction offset": {"bar": "missed, with a mean error in a change of 0.70 eV, against a bar of 0.35 and 1.42 for predicting no change", "least_change_taken_as_resolved": "0.95 eV"}}}, "warnings": ["Spin–orbit coupling may close or invert HgCdTe₂'s gap, which these edges don't allow for, so they may be out by a few tenths of an eV.", "Under this face, HgCdTe₂'s ordered cell has planes with unlike shares of Hg and Cd, where a random alloy's are alike. So its bare levels and the values belong to this ordering and ending, and needn't be the alloy's.", "HgCdTe₂ is a small ordered cell, which stands for a crystal whose mixed atoms are usually disordered. Its gap and band edges may differ from a random one's by a few tenths of an eV.", "Nothing tests how far the two crystals would react in time, or whether this interface could be grown. Other faces, endings or oxygen contents can give very different values."], "caution": "Some of these results are doubtful; see the notes after them.", "substrate": {"formula": "GeSe", "space_group": "Pnma", "lattice_lengths_A": [10.904, 3.785, 4.571], "face": "(100)", "cells_in_the_ending": 1, "outer_planes_before_relaxing": "GeSe, GeSe at 2.6 Å", "on_the_relaxed_bare_face": "each element's outermost atom lies at a depth of 0.0 Å for Ge and 0.2 Å for Se", "hse06_gap_eV": 1.33, "r2scan_rvv10_gap_without_spin_orbit_coupling_eV": 1.04, "spin_orbit_coupling_included": true, "bare_ionisation_energy_eV": 4.97, "bare_electron_affinity_eV": 3.63}, "film": {"formula": "HgCdTe2", "space_group": "P-4m2", "lattice_lengths_A": [4.609, 4.609, 6.555], "face": "(100)", "cells_in_the_ending": 1, "outer_planes_before_relaxing": "CdTe, HgTe at 2.3 Å", "on_the_relaxed_bare_face": "each element's outermost atom lies at a depth of 0.0 Å for Te, 0.8 Å for Cd and 2.5 Å for Hg", "note": "The lattice lengths are the unstrained crystal's, and the bare levels the strained film's.", "hse06_gap_eV": 0.43, "r2scan_rvv10_gap_without_spin_orbit_coupling_eV": 0.29, "spin_orbit_coupling_included": true, "bare_ionisation_energy_eV": 5.06, "bare_electron_affinity_eV": 4.62}, "fit": "3 cells of HgCdTe₂(100) on 5 of GeSe(100), with [010] along [001], in 86.5 Å² and 160 atoms; the film is strained by −0.8% and −3.8% in the plane and +2.6% along its normal", "values": {"valence_offset_eV": -0.28, "conduction_offset_eV": -1.18, "work_of_separation_J_per_m2": 0.25, "shortest_distance_across_A": 3.22, "interface_dipole_eV": -0.19, "alignment": "staggered (type II), with the lower conduction edge in HgCdTe₂ and the higher valence edge in GeSe"}, "standard_errors": {"work_of_separation_J_per_m2": 0.01, "valence_offset_eV": 0.22, "conduction_offset_eV": 0.22, "interface_dipole_eV": 0.2, "shortest_distance_across_A": 0.04}, "definitions": {"valence_offset_eV": "The film's valence edge less the substrate's.", "conduction_offset_eV": "The film's conduction edge less the substrate's.", "work_of_separation_J_per_m2": "The energy to part the interface into two relaxed slabs, with the film still strained.", "shortest_distance_across_A": "The shortest distance between an atom of the substrate and one of the film.", "interface_dipole_eV": "How far joining raises the film's levels against the substrate's, from where a common vacuum level puts them.", "standard_errors": "Rough allowances for tied endings, a field in a slab, charge in r²SCAN's bands or a semimetal's gap on the k-mesh. They aren't statistical, and leave out the method's own error."}, "search": ["the learned potential PET-MAD, with D3's dispersion, relaxed 32 placings of 2 pairs of endings, and has a work of separation of 0.27 J/m² for this one", "GeSe ends, before relaxing and in one cell of its face, in GeSe, GeSe at 2.6 Å", "HgCdTe₂ ends, before relaxing and in one cell of its face, in CdTe, HgTe at 2.3 Å", "HgCdTe₂'s indices are on its ordered cell's axes, and its (100) is the (110) face of its parent zincblende"], "other_endings": ["in the same DFT with HgCdTe₂ ending in HgTe, CdTe at 2.3 Å, which ranks 0.02 J/m² behind: valence offset −0.47 eV, conduction offset −1.37 eV, dipole −0.26 eV and work of separation 0.24 J/m², with a bare ionisation energy of 5.18 eV for HgCdTe₂ and Te–Ge nearest across (its joined cell's furthest atom, of Hg, moved 0.75 Å; less sure, for charge in r²SCAN's own bands)", "another pair of endings ties with the first, in this ranking or in the potential's alone, so its values could have come first"], "bonding": "shortest distance across 3.22 Å (Te–Ge, the film's atom first); contacts within 1.17 times their covalent radii and 0.7 Å of both atoms' shortest: none", "structure": {"cell_A": [[0.0, 4.571, 0.0], [-18.927, 0.0, 0.0], [0.0, 0.0, 64.0]], "symbols": "Ge Se Se Ge Ge Se Se Ge Ge Se Se Ge Ge Se Se Ge Ge Se Se Ge Ge Se Se Ge Ge Se Se Ge Ge Se Se Ge Ge Se Se Ge Ge Se Se Ge Ge Se Se Ge Ge Se Se Ge Ge Se Se Ge Ge Se Se Ge Ge Se Se Ge Ge Se Se Ge Ge Se Se Ge Ge Se Se Ge Ge Se Se Ge Ge Se Se Ge Ge Se Se Ge Ge Se Se Ge Ge Se Se Ge Ge Se Se Ge Ge Se Se Ge Hg Te Cd Te Hg Te Cd Te Hg Te Cd Te Hg Te Cd Te Hg Te Cd Te Hg Te Cd Te Hg Te Cd Te Hg Te Cd Te Hg Te Cd Te Hg Te Cd Te Hg Te Cd Te Hg Te Cd Te Hg Te Cd Te Hg Te Cd Te Hg Te Cd Te", "substrate_atoms": 100, "positions_from_the_learned_potential_A": [[-12.31, 2.82, 7.21], [-14.2, 4.54, 7.42], [-12.3, 2.26, 9.68], [-14.2, 0.55, 9.9], [-12.3, 4.04, 12.72], [-14.2, 2.34, 12.99], [-12.3, 0.05, 15.22], [-14.2, 1.75, 15.49], [-12.3, 2.82, 18.18], [-14.2, 4.52, 18.44], [-12.3, 2.23, 20.67], [-14.2, 0.53, 20.94], [-12.3, 4.04, 23.63], [-14.2, 2.34, 23.9], [-12.3, 0.05, 26.12], [-14.2, 1.75, 26.39], [-12.3, 2.87, 29.22], [-14.18, 0.02, 29.46], [-12.28, 2.31, 31.71], [-14.15, 0.57, 31.96], [-8.52, 2.82, 7.21], [-10.41, 4.54, 7.42], [-8.52, 2.26, 9.68], [-10.41, 0.55, 9.9], [-8.52, 4.04, 12.72], [-10.41, 2.34, 12.99], [-8.52, 0.05, 15.22], [-10.41, 1.75, 15.49], [-8.52, 2.82, 18.18], [-10.41, 4.52, 18.44], [-8.52, 2.23, 20.67], [-10.41, 0.53, 20.94], [-8.52, 4.04, 23.63], [-10.41, 2.34, 23.9], [-8.52, 0.05, 26.12], [-10.41, 1.75, 26.39], [-8.5, 2.85, 29.27], [-10.39, 4.57, 29.4], [-8.5, 2.29, 31.79], [-10.4, 0.56, 31.89], [-4.74, 2.82, 7.21], [-6.63, 4.54, 7.42], [-4.73, 2.26, 9.68], [-6.63, 0.55, 9.9], [-4.73, 4.04, 12.72], [-6.62, 2.34, 12.99], [-4.73, 0.05, 15.22], [-6.62, 1.75, 15.49], [-4.73, 2.82, 18.18], [-6.62, 4.52, 18.44], [-4.73, 2.23, 20.67], [-6.62, 0.53, 20.94], [-4.73, 4.04, 23.63], [-6.62, 2.34, 23.9], [-4.73, 0.05, 26.12], [-6.62, 1.75, 26.39], [-4.71, 2.86, 29.24], [-6.61, 4.57, 29.38], [-4.73, 2.29, 31.73], [-6.61, 0.53, 31.9], [-0.95, 2.82, 7.21], [-2.84, 4.54, 7.42], [-0.95, 2.26, 9.68], [-2.84, 0.55, 9.9], [-0.95, 4.04, 12.72], [-2.84, 2.34, 12.99], [-0.95, 0.05, 15.22], [-2.84, 1.75, 15.49], [-0.95, 2.82, 18.18], [-2.84, 4.52, 18.44], [-0.95, 2.23, 20.67], [-2.84, 0.53, 20.94], [-0.95, 4.04, 23.63], [-2.84, 2.34, 23.9], [-0.95, 0.05, 26.12], [-2.84, 1.75, 26.39], [-0.93, 2.85, 29.26], [-2.82, 0.01, 29.48], [-0.92, 2.3, 31.76], [-2.82, 0.58, 31.96], [-16.09, 2.82, 7.21], [-17.98, 4.54, 7.42], [-16.09, 2.26, 9.68], [-17.98, 0.55, 9.9], [-16.09, 4.04, 12.72], [-17.98, 2.34, 12.99], [-16.09, 0.05, 15.22], [-17.98, 1.75, 15.49], [-16.09, 2.82, 18.18], [-17.98, 4.52, 18.44], [-16.09, 2.23, 20.67], [-17.98, 0.53, 20.94], [-16.09, 4.04, 23.63], [-17.98, 2.34, 23.9], [-16.09, 0.05, 26.12], [-17.98, 1.75, 26.39], [-16.06, 2.86, 29.28], [-17.96, 4.57, 29.36], [-16.07, 2.3, 31.8], [-17.97, 0.55, 31.88], [-7.42, 0.53, 55.96], [-2.43, 2.82, 56.79], [-3.69, 2.82, 54.27], [-5.34, 0.54, 54.14], [-6.94, 0.53, 51.82], [-2.27, 2.82, 51.82], [-3.79, 2.87, 49.45], [-5.41, 0.58, 49.46], [-6.94, 0.53, 47.09], [-2.27, 2.82, 47.09], [-3.79, 2.87, 44.72], [-5.41, 0.58, 44.73], [-6.94, 0.53, 42.36], [-2.27, 2.82, 42.36], [-3.79, 2.87, 39.99], [-5.41, 0.58, 39.99], [-6.84, 0.61, 37.57], [-2.22, 2.9, 37.67], [-4.18, 2.99, 35.73], [-5.58, 0.7, 35.07], [-1.11, 0.53, 55.96], [-15.05, 2.82, 56.79], [-16.31, 2.82, 54.27], [-17.96, 0.54, 54.14], [-0.63, 0.53, 51.82], [-14.89, 2.82, 51.82], [-16.41, 2.87, 49.45], [-18.02, 0.58, 49.46], [-0.63, 0.53, 47.09], [-14.89, 2.82, 47.09], [-16.41, 2.87, 44.72], [-18.02, 0.58, 44.73], [-0.63, 0.53, 42.36], [-14.89, 2.82, 42.36], [-16.41, 2.87, 39.99], [-18.02, 0.58, 39.99], [-0.53, 0.62, 37.58], [-14.85, 2.86, 37.65], [-16.8, 2.83, 35.7], [-18.24, 0.54, 35.06], [-13.72, 0.53, 55.96], [-8.74, 2.82, 56.79], [-10.0, 2.82, 54.27], [-11.65, 0.54, 54.14], [-13.25, 0.53, 51.82], [-8.58, 2.82, 51.82], [-10.1, 2.87, 49.45], [-11.72, 0.58, 49.46], [-13.25, 0.53, 47.09], [-8.58, 2.82, 47.09], [-10.1, 2.87, 44.72], [-11.72, 0.58, 44.73], [-13.25, 0.53, 42.36], [-8.58, 2.82, 42.36], [-10.1, 2.87, 39.99], [-11.72, 0.58, 39.99], [-13.14, 0.57, 37.55], [-8.54, 2.89, 37.66], [-10.52, 2.83, 35.75], [-11.91, 0.55, 35.03]], "relaxed_positions_A": [[-12.31, 2.82, 7.21], [-14.2, 4.54, 7.42], [-12.3, 2.26, 9.68], [-14.2, 0.55, 9.9], [-12.3, 4.04, 12.72], [-14.2, 2.34, 12.99], [-12.3, 0.05, 15.22], [-14.2, 1.75, 15.49], [-12.3, 2.82, 18.18], [-14.2, 4.52, 18.44], [-12.3, 2.23, 20.67], [-14.2, 0.53, 20.94], [-12.3, 4.04, 23.63], [-14.2, 2.34, 23.9], [-12.3, 0.05, 26.12], [-14.2, 1.75, 26.39], [-12.3, 2.87, 29.2], [-14.19, 0.01, 29.44], [-12.28, 2.29, 31.69], [-14.17, 0.57, 31.92], [-8.52, 2.82, 7.21], [-10.41, 4.54, 7.42], [-8.52, 2.26, 9.68], [-10.41, 0.55, 9.9], [-8.52, 4.04, 12.72], [-10.41, 2.34, 12.99], [-8.52, 0.05, 15.22], [-10.41, 1.75, 15.49], [-8.52, 2.82, 18.18], [-10.41, 4.52, 18.44], [-8.52, 2.23, 20.67], [-10.41, 0.53, 20.94], [-8.52, 4.04, 23.63], [-10.41, 2.34, 23.9], [-8.52, 0.05, 26.12], [-10.41, 1.75, 26.39], [-8.5, 2.85, 29.25], [-10.39, 4.57, 29.39], [-8.5, 2.28, 31.77], [-10.4, 0.56, 31.87], [-4.74, 2.82, 7.21], [-6.63, 4.54, 7.42], [-4.73, 2.26, 9.68], [-6.63, 0.55, 9.9], [-4.73, 4.04, 12.72], [-6.62, 2.34, 12.99], [-4.73, 0.05, 15.22], [-6.62, 1.75, 15.49], [-4.73, 2.82, 18.18], [-6.62, 4.52, 18.44], [-4.73, 2.23, 20.67], [-6.62, 0.53, 20.94], [-4.73, 4.04, 23.63], [-6.62, 2.34, 23.9], [-4.73, 0.05, 26.12], [-6.62, 1.75, 26.39], [-4.71, 2.86, 29.21], [-6.61, 4.57, 29.35], [-4.73, 2.28, 31.71], [-6.61, 0.53, 31.85], [-0.95, 2.82, 7.21], [-2.84, 4.54, 7.42], [-0.95, 2.26, 9.68], [-2.84, 0.55, 9.9], [-0.95, 4.04, 12.72], [-2.84, 2.34, 12.99], [-0.95, 0.05, 15.22], [-2.84, 1.75, 15.49], [-0.95, 2.82, 18.18], [-2.84, 4.52, 18.44], [-0.95, 2.23, 20.67], [-2.84, 0.53, 20.94], [-0.95, 4.04, 23.63], [-2.84, 2.34, 23.9], [-0.95, 0.05, 26.12], [-2.84, 1.75, 26.39], [-0.93, 2.85, 29.23], [-2.82, 0.0, 29.45], [-0.91, 2.29, 31.73], [-2.82, 0.58, 31.92], [-16.09, 2.82, 7.21], [-17.98, 4.54, 7.42], [-16.09, 2.26, 9.68], [-17.98, 0.55, 9.9], [-16.09, 4.04, 12.72], [-17.98, 2.34, 12.99], [-16.09, 0.05, 15.22], [-17.98, 1.75, 15.49], [-16.09, 2.82, 18.18], [-17.98, 4.52, 18.44], [-16.09, 2.23, 20.67], [-17.98, 0.53, 20.94], [-16.09, 4.04, 23.63], [-17.98, 2.34, 23.9], [-16.09, 0.05, 26.12], [-17.98, 1.75, 26.39], [-16.06, 2.86, 29.26], [-17.96, 4.57, 29.33], [-16.08, 2.29, 31.78], [-17.96, 0.54, 31.82], [-7.42, 0.54, 55.95], [-2.44, 2.83, 56.79], [-3.7, 2.84, 54.26], [-5.35, 0.55, 54.13], [-6.95, 0.55, 51.82], [-2.28, 2.84, 51.81], [-3.8, 2.88, 49.45], [-5.42, 0.6, 49.45], [-6.95, 0.55, 47.09], [-2.28, 2.84, 47.08], [-3.8, 2.88, 44.72], [-5.42, 0.6, 44.72], [-6.95, 0.55, 42.35], [-2.28, 2.84, 42.35], [-3.8, 2.88, 39.98], [-5.42, 0.6, 39.99], [-6.84, 0.6, 37.54], [-2.21, 2.9, 37.67], [-4.2, 2.96, 35.76], [-5.58, 0.67, 35.05], [-1.12, 0.54, 55.95], [-15.06, 2.83, 56.79], [-16.32, 2.84, 54.26], [-17.97, 0.55, 54.13], [-0.64, 0.55, 51.82], [-14.9, 2.84, 51.81], [-16.42, 2.88, 49.45], [-18.03, 0.6, 49.45], [-0.64, 0.55, 47.09], [-14.9, 2.84, 47.08], [-16.42, 2.88, 44.72], [-18.03, 0.6, 44.72], [-0.64, 0.55, 42.35], [-14.9, 2.84, 42.35], [-16.42, 2.88, 39.98], [-18.03, 0.6, 39.99], [-0.52, 0.61, 37.54], [-14.85, 2.85, 37.64], [-16.83, 2.82, 35.7], [-18.24, 0.54, 35.03], [-13.73, 0.54, 55.95], [-8.75, 2.83, 56.79], [-10.01, 2.84, 54.26], [-11.66, 0.55, 54.13], [-13.26, 0.55, 51.82], [-8.59, 2.84, 51.81], [-10.11, 2.88, 49.45], [-11.72, 0.6, 49.45], [-13.26, 0.55, 47.09], [-8.59, 2.84, 47.08], [-10.11, 2.88, 44.72], [-11.72, 0.6, 44.72], [-13.26, 0.55, 42.35], [-8.59, 2.84, 42.35], [-10.11, 2.88, 39.98], [-11.72, 0.6, 39.99], [-13.15, 0.57, 37.52], [-8.53, 2.89, 37.67], [-10.52, 2.81, 35.76], [-11.89, 0.53, 35.02]], "largest_force_eV_per_A": 0.035}, "notes_on_the_results": {"warnings": ["In r²SCAN's narrower gaps the two crystals' bands overlap, so charge that passes between them may make the offsets too small.", "The calculated cell of GeSe differs in shape from its measured one by over 5%, so the fit and the strains may not be the real crystal's."]}, "run_times": ["structure search with the learned potential PET-MAD and D3 (160 atoms): 293 s on 16 vCPUs (AMD EPYC).", "r²SCAN+rVV10 potentials and edges of a bulk crystal in our DFT code, 2 runs (4 to 8 atoms): 4 to 7 s each on 16 vCPUs (AMD EPYC).", "HSE06 band edges of a bulk crystal in our DFT code, 2 runs (4 to 8 atoms): 8 to 10 s each on 16 vCPUs (AMD EPYC).", "r²SCAN+rVV10 relaxation of a slab in our DFT code, 5 runs (60 to 160 atoms): 112 to 918 s each on 16 vCPUs (AMD EPYC, Intel Xeon).", "r²SCAN+rVV10 single point of a slab in our DFT code, 2 runs (160 atoms): 397 to 532 s each on 60 vCPUs (AMD EPYC, Intel Xeon).", "r²SCAN+rVV10 single point of a slab in our DFT code, 3 runs (60 to 100 atoms): 59 to 172 s each on 16 vCPUs (AMD EPYC, Intel Xeon)."]}